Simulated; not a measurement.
{"title": "Ordered monolayers of R–SO₃H (R = butyl) on bare monoclinic WO₃(001)", "method": "Plane-wave PAW DFT in VASP 6.6.1, at 0 K with no vibrations. rev-vdW-DF2 relaxed the structures, and r²SCAN+rVV10, optB88-vdW and BEEF-vdW are single points on those. The three vdW-DFs use VASP's recommended PAW datasets at 500 eV, and r²SCAN+rVV10 harder ones at 600 eV. The single points have real-space projectors, a dipole correction and on a metal a finer mesh of k-points than the relaxations. Smearing is Gaussian, of 0.15 eV on a metal and otherwise 0.03, and energies are extrapolated to none. At each density, rigid molecules with extended chains were packed from random starts, the learned potential PET-MAD-S with D3 relaxed and varied the best of those, and DFT relaxed the lowest few. The free molecule is the lowest of up to four conformers, with its chain extended. A second search on the potential began from the lowest arrangements of the heads and their protons that it had found with ethyl tails.", "known_errors": "This kind of calculation missed our marks against measured monolayers, each of which was compared at its measured density, or else at the one with the lowest energy per molecule. For 33 layers the change of work function was off by 0.5 to 0.6 eV (69 to 87%, by the functional), mostly too negative, which is about as poor as guessing one value. Only 8 of those were measured from a clean face, and there rev-vdW-DF2 was off by 0.4 eV (56%). The tilts of 22 were off by 23° (109%), mostly too large. The thicknesses of 13 were off by 18%, and the densities of 18 by 19%, both mostly too small. The energies are unchecked. A second, harder search of 55 random layers found a packing over 0.1 eV lower for 3 of them, by up to 0.3 eV (16%). It moved their changes of work function, which depend strongly on the packing, by about 0.14 eV (12%) on average, and by up to 1.6 eV. Finer k-points moved 16 layers' energies by at most 0.02 eV (0.3% on average). The layer is a perfect crystal with at most three molecules in its cell, on a flat face. So small a cell can space the heads unevenly, which overstates a layer's crowding. A real layer has disordered chains, domains and pinholes, and may rebuild the face, as thiolates do on Cu, Ag and Au by binding adatoms. The search started from the stated form of the head, with acidic protons free to move, so another form may be lower. No barrier to forming the layer, or to its falling apart, was calculated. The energies leave out the entropy that a gas loses on binding, and any solvent, so they don't by themselves say which density forms. ", "face": {"name": "bare monoclinic WO₃(001)", "made": "The slab was cut from the bulk crystal, with 4 layers of octahedra, of which the lowest 2 are held. Half of the outer W keep their upright O. Its back is bare and relaxed. It keeps the lattice constants of r²SCAN+rVV10, and was relaxed again in each layer's own cell.", "caveat": "The crystal's relaxed lattice is up to 2.5% from the measured one (Acta Cryst. B 25, 1420), and the slab's W planes lie 3 to 4% further apart than in that relaxed crystal."}, "molecule": {"formula": "C₄H₁₀O₃S", "smiles": "OS(=O)(=O)CCCC", "R": "butyl"}, "equation": "R–SO₃H → RSO₃* + H*", "notation": "* marks what is on the face, and a negative energy is downhill from the clean face and the gas. The H* is on one of the face's anions. A tilt is from the face's normal, and the thickness runs from the clean face's highest atom to each molecule's highest, both other than H, and is averaged over the cell's molecules. The change of work function is that of the vacuum level over the face, against that under the slab. It leaves out band bending.", "layers": [{"molecules_per_nm²": 3.69, "area_per_molecule_Å²": 27.1, "molecules_in_the_cell": 2, "k_points": "2×2", "energy_of_the_equation_per_molecule_eV": {"rev-vdW-DF2": -1.57, "r²SCAN+rVV10": -1.7, "optB88-vdW": -1.84, "BEEF-vdW": -1.02}, "energy_per_area_in_rev-vdW-DF2_eV_per_nm²": -5.8, "change_of_work_function_eV": {"rev-vdW-DF2": -1.01, "r²SCAN+rVV10": -0.97, "optB88-vdW": -1.01, "BEEF-vdW": -0.95}, "tilt_of_each_tail_degrees": [32, 50], "thickness_Å": 4.8, "gauche_bonds_within_the_cell's_tails": 1, "each_molecule's_bonds_to_the_face_Å": ["O–W 2.25", "O–W 2.13"], "packings_relaxed_with_the_potential": 437, "DFT's_other_packings_above_it_eV_per_molecule": [0.08, 0.08], "notes_on_the_results": {"doubts": ["Protons moved as it relaxed. In each cell the molecules have given 1 to the face, where by the equation they give 2. The values are of the relaxed structure."]}}, {"molecules_per_nm²": 1.84, "area_per_molecule_Å²": 54.2, "molecules_in_the_cell": 1, "k_points": "2×2", "energy_of_the_equation_per_molecule_eV": {"rev-vdW-DF2": -1.65, "r²SCAN+rVV10": -1.81, "optB88-vdW": -1.93, "BEEF-vdW": -1.1}, "energy_per_area_in_rev-vdW-DF2_eV_per_nm²": -3.0, "change_of_work_function_eV": {"rev-vdW-DF2": -0.88, "r²SCAN+rVV10": -0.87, "optB88-vdW": -0.88, "BEEF-vdW": -0.86}, "tilt_of_each_tail_degrees": [94], "thickness_Å": 1.9, "gauche_bonds_within_the_cell's_tails": 0, "each_molecule's_bonds_to_the_face_Å": ["O–W 2.27"], "packings_relaxed_with_the_potential": 236, "DFT's_other_packings_above_it_eV_per_molecule": [0.0, 0.12], "doubts": ["Some of these results are doubtful; see the notes after them."], "notes_on_the_results": {"doubts": ["Protons moved as it relaxed. In each cell the molecules have given none to the face, where by the equation they give 1. The values are of the relaxed structure."]}}], "between_the_densities": {"molecules_per_nm²_with_the_lowest_energy_per_molecule": {"rev-vdW-DF2": 1.84, "r²SCAN+rVV10": 1.84, "optB88-vdW": 1.84, "BEEF-vdW": 1.84}, "one_density_is_within_0.05_eV_of_the_lowest_in_every_method": true, "energy_of_each_added_molecule_eV": {"from 1.84 to 3.69 per nm²": {"rev-vdW-DF2": -1.5, "r²SCAN+rVV10": -1.6, "optB88-vdW": -1.7, "BEEF-vdW": -0.9}}, "note": "An added molecule's energy is a small difference between two layers, which magnifies their errors several times."}, "structure_of_one_layer": {"molecules_per_nm²": 3.69, "cell_Å": [[5.187, 5.208, 0.0], [-5.229, 5.208, 0.0], [0.0, 0.0, 42.0]], "atoms_Å": ["O -0.80 6.32 1.00 held", "O -1.10 1.44 1.01 held", "O 2.88 4.85 2.70 held", "O -2.56 7.49 2.78 held", "O -4.86 5.13 2.78 held", "W 4.05 6.33 2.66 held", "W -1.08 6.26 2.66 held", "O -2.29 4.81 2.75 held", "O 0.05 7.77 3.19 held", "W -3.74 3.76 3.41 held", "W 1.56 3.66 3.41 held", "O 0.37 5.11 3.17 held", "O 2.63 7.51 3.17 held", "O 0.11 2.53 3.24 held", "O 4.07 5.95 4.96 held", "O -1.42 6.23 4.98 held", "O 1.92 3.69 5.10 held", "O -3.69 4.07 5.10 held", "O 0.40 7.39 6.67 held", "O -2.21 2.54 6.73 held", "O 0.05 4.71 6.72 held", "W -1.01 6.20 6.66 held", "W -1.07 1.10 6.66 held", "O 0.46 2.13 6.73 held", "O 2.63 5.15 7.22 held", "W 1.60 3.62 7.29 held", "W -3.71 3.69 7.29 held", "O -0.02 9.96 7.22 held", "O -2.19 7.70 7.23 held", "O -2.53 5.11 7.28 held", "O -0.68 6.24 8.86 held", "O -0.98 1.37 8.87 held", "O 1.51 8.45 9.00", "O 1.19 3.59 9.01", "O 3.12 4.64 10.55", "O -2.57 7.25 10.60", "O -4.63 5.13 10.62", "W 4.23 6.14 10.59", "W -1.04 6.21 10.59", "O -2.02 4.61 10.64", "O 0.02 7.76 11.10", "W 1.61 8.76 11.15", "W 1.57 3.60 11.14", "O 0.56 5.16 11.13", "O 2.67 7.23 11.12", "O 0.08 2.50 11.19", "O 4.23 5.80 12.76", "O -1.32 6.15 12.76", "O 2.02 3.52 12.86", "O -3.55 3.93 12.88", "O 0.61 7.20 14.45", "O -1.99 2.48 14.48", "O 0.12 4.51 14.45", "W -0.86 6.08 14.47", "W 4.16 6.10 14.52", "O 0.66 1.90 14.59", "O 2.65 5.06 14.90", "W 1.69 3.39 14.94", "W 1.65 8.79 15.05", "O 0.06 9.77 15.00", "O -1.96 7.65 15.02", "O -2.43 5.07 15.08", "O 1.69 8.33 16.74", "O 1.38 3.54 16.74", "O -0.42 6.03 16.68", "S -0.48 6.11 18.16", "O 0.62 7.09 18.61", "O -0.33 4.87 18.87", "C -1.98 6.91 18.66", "C -1.89 7.35 20.12", "C -3.22 7.87 20.66", "C -3.07 8.38 22.09", "H -2.79 6.17 18.47", "H -2.11 7.76 17.98", "H -1.54 6.50 20.74", "H -1.12 8.14 20.19", "H -3.96 7.06 20.62", "H -3.59 8.68 20.01", "H -2.72 7.59 22.77", "H -4.03 8.76 22.48", "H -2.34 9.21 22.14", "O -6.21 6.46 16.61", "S -6.31 5.80 17.97", "O -5.12 5.05 18.32", "O -7.57 5.03 18.09", "C -6.49 7.20 19.05", "C -6.86 6.80 20.48", "C -7.02 8.03 21.39", "C -8.24 8.89 21.06", "H -7.25 7.84 18.58", "H -5.53 7.73 18.99", "H -7.80 6.22 20.47", "H -6.08 6.13 20.89", "H -6.10 8.65 21.31", "H -7.08 7.69 22.43", "H -9.17 8.29 21.14", "H -8.21 9.30 20.04", "H -8.32 9.74 21.76", "H 1.94 4.20 17.33", "H 1.03 7.67 17.83"]}, "run_times": ["rev-vdW-DF2 relaxation of a molecule in VASP, with the learned potential PET-MAD-S choosing the steps, 3 runs (18 atoms): 219 to 421 s each on 32 vCPUs (AMD EPYC, Intel Xeon).", "single points of a molecule in VASP, in rev-vdW-DF2, optB88-vdW, BEEF-vdW (18 atoms): 311 s on 32 vCPUs (AMD EPYC).", "single points of a molecule in VASP, in r²SCAN+rVV10 (18 atoms): 372 s on 32 vCPUs (AMD EPYC).", "search over packings with the learned potential PET-MAD-S and D3, 6 runs (88 to 100 atoms): 687 to 1,288 s each on 32 vCPUs (AMD EPYC, Intel Xeon).", "rev-vdW-DF2 relaxation in VASP, with the learned potential PET-MAD-S choosing the steps, 9 runs (64 to 100 atoms): 776 to 2,763 s each on 32 vCPUs (AMD EPYC, Intel Xeon).", "single points in VASP, in rev-vdW-DF2, optB88-vdW, BEEF-vdW, 3 runs (64 to 100 atoms): 479 to 760 s each on 32 vCPUs (AMD EPYC, Intel Xeon).", "single points in VASP, in r²SCAN+rVV10, 3 runs (64 to 100 atoms): 677 to 1,043 s each on 32 vCPUs (AMD EPYC, Intel Xeon).", "single points in VASP, in rev-vdW-DF2, with spin, 2 runs (82 to 100 atoms): 559 to 636 s each on 32 vCPUs (AMD EPYC).", "search over packings with the learned potential PET-MAD-S and D3, 6 runs (76 to 82 atoms): 500 to 866 s each on 16 vCPUs (AMD EPYC, Intel Xeon)."]}